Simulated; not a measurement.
{"formula": "Co4CuAl5", "space_group": "P4/mmm", "property": "relaxed structure and formation energy", "method": {"name": "r²SCAN", "program": "dft", "known_error": "On magnetic metals in our tests, it missed measured formation enthalpies by 0.08 eV per atom and volumes by 2% on average. Its competing phases and elements may have used any of our builds. Put on one zero, their energies agreed within 0.13 meV per atom in nine of ten, but about one magnetic run in fifty ended in another state."}, "notes": ["A learned potential took the relaxation's first steps, and DFT finished it. No distortion of lower symmetry was looked for, except any that an order of spins or orbitals brings, so the crystal may be unstable against one.", "The hull is built from a list of measured and predicted phases of these elements, in the same method. Most of those were relaxed by a learned potential and then loosely by DFT, which in a few left the potential's cell as it was.", "In our tests the cohesive energies of 22 transition metals missed by 0.4 eV per atom on average, and a compound carries its elements' errors in proportion.", "The states at the Fermi level are averaged over about 0.1 eV.", "A label such as Co1 counts that element's sites, in the structure's order.", "The formation energy is relative to ferromagnetic fcc Co (lower in r²SCAN than its usual form), fcc Cu and fcc Al.", "Our list of phases has no other structure of this formula, so none was compared.", "r²SCAN puts the magnetic metals Cr, Fe and Co too low in energy beside many of their compounds, so one that has been made can seem unstable, most of all where that element is among its competing phases. In our tests, the formation energies of CoSb, Co₂P, Zr₂Co, HfCo₂, FeGe, FeSi and Cr₃Si lay about 0.1 to 0.2 eV per atom above measured ones, but those of Pt's alloys with Cr or Fe (CrPt₃, FePt, FePt₃ and Fe₃Pt) lay about as far below.", "r²SCAN can give a metal moments that are too large, or that the real one lacks, and can choose the wrong order."], "caution": "Some of these results are doubtful; see the notes after them.", "structure": {"cell": {"a": 2.838, "c": 14.507}, "sites": [["Co", "2g", 0, 0, 0.2054], ["Co", "2g", 0, 0, 0.4023], ["Cu", "1a", 0, 0, 0], ["Al", "1d", 0.5, 0.5, 0.5], ["Al", "2h", 0.5, 0.5, 0.1098], ["Al", "2h", 0.5, 0.5, 0.3047]], "relaxed_in": "r²SCAN", "before_relaxation": {"source": "a calculated one from the Open Quantum Materials Database", "space_group": "P4/mmm", "cell": {"a": 2.848, "c": 14.626}, "sites": [["Co", "2g", 0, 0, 0.2064], ["Co", "2g", 0, 0, 0.4026], ["Cu", "1a", 0, 0, 0], ["Al", "1d", 0.5, 0.5, 0.5], ["Al", "2h", 0.5, 0.5, 0.1099], ["Al", "2h", 0.5, 0.5, 0.3045]]}}, "values": {"formation_energy_eV_per_atom": -0.478, "energy_above_hull_meV_per_atom": 5, "cohesive_energy_eV_per_atom": 4.55, "band_gap_eV": 0.0, "states_at_fermi_level_per_eV_per_atom": 0.24, "unenhanced_sommerfeld_coefficient_mJ_per_K2_per_mol_of_atoms": 0.57, "density_g_per_cm3": 6.17, "volume_Å3_per_atom": 11.68, "magnetic_order": "antiferromagnetic", "kind_of_order_is_decided_in_this_method": true, "net_moment_μB_per_formula_unit": 0.0, "dimensions_of_bonding": 3, "is_polar": false, "nearest_neighbours_Å": {"Co–Al": 2.44, "Cu–Al": 2.56}, "neighbours": {"Co1": "8 Al (4 at 2.44 and 4 at 2.47 Å) and 5 Co (4 at 2.84 and 1 at 2.86 Å)", "Co2": "8 Al at 2.46 Å and 6 Co (5 at 2.84 and 1 at 2.86 Å)", "Cu": "8 Al at 2.56 Å and 4 Cu at 2.84 Å", "Al1": "8 Co at 2.46 Å and 6 Al (2 at 2.83 and 4 at 2.84 Å)", "Al2": "4 Co at 2.44 Å, 4 Cu at 2.56 Å and 5 Al (1 at 2.83 and 4 at 2.84 Å)", "Al3": "8 Co (4 at 2.46 and 4 at 2.47 Å) and 6 Al (2 at 2.83 and 4 at 2.84 Å)"}, "shortest_distances_of_other_pairs_Å": {"Co–Cu": 2.98}, "lowest_mixture_of_other_formulas": [{"formula": "CoAl", "space_group": "Pm-3m", "share_of_atoms": 0.6, "formation_energy_eV_per_atom": -0.537, "structure_is_from": "the Materials Project"}, {"formula": "CoCuAl2", "space_group": "P4/mmm", "share_of_atoms": 0.4, "formation_energy_eV_per_atom": -0.402, "structure_is_from": "Alexandria"}], "energy_above_that_mixture_meV_per_atom": 5}, "notes_on_the_results": {"notes": ["The relaxed crystal is itself among the listed phases, one from OQMD.", "In its magnetic order, a distortion strains the crystal by up to 0.9%, which is averaged out in the structure that is given.", "Its electrons could fill whole bands, but these overlap the next by at least 0.87 eV."]}, "run_times": {"relaxation_and_ground_state": ["The learned potential PET-OMat, first guess at the structure, which DFT may not use (10 atoms): 9 s on 4 vCPUs (AMD EPYC).", "r²SCAN single point, 9 runs: from 8 s (10 atoms, 288 k-points, light settings) to 79 s (10 atoms, 784 k-points, spin-polarised) on 4 vCPUs (AMD EPYC), summing to 3.9 min.", "r²SCAN single point, 11 runs (spin-polarised): from 11 s (20 atoms, 144 k-points, light settings) to 41 s (20 atoms, 392 k-points) on 16 vCPUs (AMD EPYC), summing to 3.9 min.", "r²SCAN relaxation, 9 runs (spin-polarised): from 17 s (10 atoms, 507 k-points, 6 steps) to 49 s (20 atoms, 392 k-points, 4 steps) on 16 vCPUs (AMD EPYC), summing to 4.6 min.", "r²SCAN single point, 2 runs (20 atoms, 144 k-points, spin-polarised, light settings): 3.9 to 4.9 min each on 4 vCPUs (AMD EPYC).", "r²SCAN single point with band energies (20 atoms, 392 k-points, bands at 184 k-points, spin-polarised): 42 s on 16 vCPUs (AMD EPYC).", "Together these used 3.3 vCPU-hours."]}}